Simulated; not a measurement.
{"formula": "C4H6N2OS", "space_group": "P2_12_12_1", "property": "band gap", "method": {"name": "HSE06, without phonons or spin–orbit coupling, but for the values that name the coupling", "program": "dft", "known_error": "In our tests on crystals of molecules or rare-gas atoms, HSE06's gap was 2 to 4.6 eV narrower than our G₀W₀'s and 3.8 narrower than one measured band gap, though 0.3 above one edge of absorption."}, "notes": ["HSE06's band edges were sought on its k-mesh, at points where the ground state's bands lie at or near their edges, and where its own levels pointed to a narrower gap. So a place that symmetry doesn't fix is usually taken from those bands, and is only rough.", "Coordinates of k are in the reciprocal axes of the conventional cell."], "structure": {"cell": {"a": 6.5, "b": 8.799, "c": 9.662}, "sites": [["C", "4a", 0.0604, 0.1552, 0.3701], ["C", "4a", 0.0883, 0.1634, 0.511], ["C", "4a", 0.1635, 0.5795, 0.6407], ["C", "4a", 0.2221, 0.0185, 0.9375], ["H", "4a", 0.0416, 0.7159, 0.1986], ["H", "4a", 0.0194, 0.2393, 0.5853], ["H", "4a", 0.1195, 0.5209, 0.7356], ["H", "4a", 0.219, 0.4989, 0.5634], ["H", "4a", 0.2075, 1.0029, 0.2225], ["H", "4a", 0.2192, 0.3347, 0.1599], ["O", "4a", 0.1347, 0.2826, 0.8246], ["N", "4a", 0.1826, 0.0388, 0.3247], ["N", "4a", 0.224, 0.0529, 0.5524], ["S", "4a", 0.0533, 0.1767, 0.9328]], "relaxed_in": "r²SCAN+rVV10", "starting_structure": "a measured one from the Crystallography Open Database"}, "values": {"band_gap_eV": 4.94, "gap_type": "indirect, but nearly direct", "valence_top_at": "near k = (0.27, 0, 0)", "conduction_bottom_at": "Γ", "least_direct_gap_eV": 4.95, "least_direct_gap_at": "Γ", "band_gap_with_spin_orbit_eV": 4.94}, "ground_state": {"method": "r²SCAN+rVV10", "program": "dft", "energy_above_hull_meV_per_atom": 268, "band_gap_eV": 3.99, "magnetic_order": "none"}, "notes_on_the_results": {"notes": ["At their nearest, the two edges' k-points lie 0.26 Å⁻¹ apart.", "Spin–orbit coupling doesn't change the gap in r²SCAN on this structure, and so is taken not to change HSE06's.", "The remaining notes are on the crystal's structure and ground state.", "Its volume ends 8% smaller than in the measured structure from which it began. The calculation leaves out thermal and zero-point expansion."]}, "run_times": {"this_property": ["HSE06 single point with band energies (56 atoms, 12 k-points, bands at 7 k-points): 37 s on 16 vCPUs (AMD EPYC).", "r²SCAN single point (56 atoms, 24 k-points): 29 s on 4 vCPUs (AMD EPYC).", "r²SCAN single point (56 atoms, 72 k-points): 15 s on 16 vCPUs (AMD EPYC).", "r²SCAN single point with band energies, 2 runs (56 atoms, 24 k-points): 13 s (bands at 11 k-points) and 29 s (bands at 58 k-points) on 16 vCPUs (AMD EPYC).", "r²SCAN+SOC single point with band energies (56 atoms, 24 k-points, with a search for the band edges over many further k-points): 2.4 min on 16 vCPUs (AMD EPYC).", "Together these used 66 vCPU-minutes.", "Of these, the runs added for a study of the band edges with spin–orbit coupling (methods run: r²SCAN, r²SCAN+SOC) used 56 vCPU-minutes.", "A calculation may also rest on runs that weren't added for it."]}}